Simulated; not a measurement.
{"formula": "HgAsP", "space_group": "R3m", "property": "phonon spectrum", "method": {"name": "harmonic phonons by finite displacements in r²SCAN+rVV10", "program": "The DFT code for the forces and phonopy 4.13 for the interpolation, with our own scripts for the force constants and sums", "known_error": "In our tests of r²SCAN on insulators without moments, the highest optical frequency at Γ, without any longitudinal shift, was typically 1.3% from the measured one (91 crystals) and the entropy at 298 K 1.2% (62), with nine in ten within about 6 and 4%, but one soft polar mode was 30% too low."}, "notes": ["The force constants are from frozen waves at 8 distinct wavevectors, on a superlattice that is at least 13 Å across.", "The LO–TO splitting is from Born charges and ε∞ found by perturbation theory with r²SCAN.", "The sums over the modes are given whether or not the crystal survives to each temperature, and leave out anharmonicity and thermal expansion.", "An instability between the calculated wavevectors could be missed, as could a weak one to a uniform strain.", "The Debye temperature is that of a Debye spectrum with the same mean frequency, and can lie far from the usual one, which rests on the sound waves.", "The dispersion's lines are in the reciprocal axes of the conventional cell, and run from Γ up to the wave that doubles the primitive cell. A point with * is interpolated, which is least sure for the lowest branches, and can make a real mode imaginary. At ζ = 0 the longitudinal modes have their shift for that direction.", "Wavevectors q are in the reciprocal axes of the conventional cell.", "The values leave out spin–orbit coupling.", "The remaining notes are on the crystal's structure and ground state.", "Without spin–orbit coupling, a narrow gap in r²SCAN+rVV10 of a compound of Sb, Te, Hg or Tl can be too wide as well as too narrow."], "structure": {"cell": {"a": 3.413, "c": 22.104}, "sites": [["Hg", "3a", 0, 0, 0], ["As", "3a", 0, 0, 0.1948], ["P", "3a", 0, 0, 0.4689]], "relaxed_in": "r²SCAN+rVV10", "starting_structure": "a calculated one from the Alexandria database"}, "values": {"has_imaginary_modes": false, "highest_frequency_cm-1": 427, "optical_frequencies_at_gamma_cm-1": [22, 22, 55, 339, 339, 427], "frequencies_at_zone_boundary_cm-1": {"q = (0, 0, 3/2)": [13, 13, 20, 20, 31, 52, 340, 340, 427], "q = (1/2, 0, 1/2)": [18, 31, 42, 97, 106, 139, 317, 323, 379], "q = (0, 1/2, 1)": [18, 32, 42, 97, 102, 145, 318, 324, 378]}, "dispersion_cm-1": {"(ζ, 0, 0)": {"ζ = 0": [0, 0, 0, 22, 22, 55, 339, 340, 427], "ζ = 3/8*": [17, 32, 39, 80, 98, 154, 317, 322, 375], "ζ = 3/4": [15, 25, 31, 56, 86, 140, 322, 334, 375], "ζ = 9/8*": [14, 17, 28, 50, 51, 84, 333, 341, 405], "ζ = 3/2": [18, 32, 42, 97, 102, 145, 318, 324, 378]}, "(ζ, ζ, 0)": {"ζ = 0": [0, 0, 0, 22, 22, 55, 339, 340, 427], "ζ = 1/6*": [16, 30, 34, 51, 115, 139, 316, 344, 355], "ζ = 1/4": [23, 33, 38, 85, 130, 156, 316, 330, 341], "ζ = 1/3*": [31, 34, 34, 110, 117, 171, 313, 326, 331], "ζ = 1/2": [18, 32, 42, 97, 102, 145, 318, 324, 378]}, "(0, 0, ζ)": {"ζ = 0": [0, 0, 0, 22, 22, 55, 339, 339, 427], "ζ = 3/8*": [4, 4, 11, 22, 22, 55, 339, 339, 427], "ζ = 3/4*": [8, 8, 21, 21, 21, 54, 339, 339, 427], "ζ = 9/8*": [11, 11, 20, 20, 29, 53, 340, 340, 427], "ζ = 3/2": [13, 13, 20, 20, 31, 52, 340, 340, 427]}}, "density_of_states": {"bin_width_cm-1": 25, "percent_of_modes": [13, 22, 5, 7, 8, 6, 4, 0, 0, 0, 0, 0, 14, 10, 6, 2, 1, 0]}, "mean_frequency_cm-1": 157, "mean_frequency_by_element_cm-1": {"Hg": 28, "As": 163, "P": 280}, "debye_temperature_of_the_mean_frequency_K": 302, "widest_gap_cm-1": 142, "branch_groups": [{"branches": 6, "range_cm-1": [0, 171], "kinetic_energy_percent": {"Hg": 50, "As": 38, "P": 12}}, {"branches": 3, "range_cm-1": [313, 427], "kinetic_energy_percent": {"P": 75, "As": 25}}], "zero_point_energy_meV_per_atom": 29.3, "vibrational_free_energy_meV_per_atom": {"50 K": 26, "100 K": 16, "200 K": -15, "298 K": -57, "600 K": -228, "1000 K": -513}, "vibrational_entropy_J_per_K_mol_atoms": {"50 K": 13.3, "100 K": 23.2, "200 K": 36.4, "298 K": 45.3, "600 K": 62.0, "1000 K": 74.6}, "isochoric_heat_capacity_J_per_K_mol_atoms": {"50 K": 12.1, "100 K": 16.6, "200 K": 21.4, "298 K": 23.1, "600 K": 24.4, "1000 K": 24.8}, "isochoric_specific_heat_at_298_K_J_per_g_K": 0.226, "mean_on_site_force_constant_N_per_m": {"Hg": 11, "As": 167, "P": 164}, "rms_displacement_along_one_axis_at_298_K_Å": {"Hg": 0.263, "As": 0.131, "P": 0.132}, "rms_displacement_along_one_axis_at_0_K_Å": {"Hg": 0.059, "As": 0.046, "P": 0.054}, "rms_displacement_by_axis_at_298_K_Å": {"Hg": {"c": 0.215, "perpendicular to c": 0.285}, "As": {"c": 0.177, "perpendicular to c": 0.101}, "P": {"c": 0.177, "perpendicular to c": 0.103}}}, "ground_state": {"method": "r²SCAN+rVV10", "program": "dft", "energy_above_hull_meV_per_atom": 63, "magnetic_order": "none"}, "notes_on_the_results": {"notes": ["The optical frequencies at Γ are without the shift of the longitudinal modes, which takes none above the highest.", "The zone's boundary is listed only where a wave doubles the cell. The softest mode there has 91% of its kinetic energy on Hg, and moves the atoms mostly perpendicular to c. Hg moves furthest.", "The remaining notes are on the crystal's structure and ground state.", "The crystal's relaxation began in space group Cm with 3 atoms in the primitive cell, and ended within 0.03 Å of the higher symmetry of space group R3m."]}, "run_times": {"this_property": ["r²SCAN+rVV10 single point, 7 runs (3 atoms, 800 k-points): 12 to 51 s each on 4 vCPUs (AMD EPYC), summing to 4.6 min.", "r²SCAN+rVV10 single point, 37 runs: from 10 s (6 atoms, 400 k-points) to 46 s (12 atoms, 200 k-points) on 16 vCPUs (AMD EPYC), summing to 17 min.", "r²SCAN DFPT permittivity and Born charges with their ground state (3 atoms, 288 k-points, 15×15×15 k-mesh for the density and further k-points of its own for the field's response): 9.5 min on 4 vCPUs (AMD EPYC 7R43).", "phonopy, phonon spectrum and thermal properties from given force constants (3 atoms): 2 s on 4 vCPUs (Intel Xeon).", "phonopy, phonon density of states from given force constants (3 atoms): 1 s on 4 vCPUs (Intel Xeon).", "phonopy, phonon dispersion from given force constants (3 atoms): 2 s on 4 vCPUs (Intel Xeon).", "Together these used 5.4 vCPU-hours."]}}